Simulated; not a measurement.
{"step": "CHCHC(CC)CC* → CCHC(CC)CC* + H*", "face": "RuAl(110)", "about": "Part of a network of reactions for the thermal atomic layer deposition of RuAl on itself. The slab was cut from the crystal at rev-vdW-DF2's lattice (a = 2.993 Å), and is 6.3 Å thick, with its lowest 50% of atoms held and Al and Ru outermost. In rev-vdW-DF2 its surface energy is 42% above that of the lowest face that was tried, (100), at chemical potentials midway between those of the film's equilibria with its two neighbouring solids. In rev-vdW-DF2's tests of this slab with Cl, CO and an adatom, a finer k-mesh than the energies' moved an energy of adsorption by up to 0.007 eV (0.4%), a wider cell (where the site was the same) by 0.01 eV (0.6%), and more held layers by 0.05 eV (2.7%), where the percentages are of those energies' mean size. The clean slab has no moment in rev-vdW-DF2, but r²SCAN+rVV10 has a magnetic state that is 1 meV an atom lower, which isn't used.", "method": "Plane-wave PAW DFT in our DFT code. rev-vdW-DF2 made the structures and vibrations, from starts that learned potentials proposed, and r²SCAN+rVV10, optB88-vdW and RPBE are single points on those structures. optB88-vdW is close kin to rev-vdW-DF2, so their agreement shows little, and RPBE has no dispersion, so it binds large fragments too weakly. A star marks what is adsorbed. Each fragment is alone in its cell on a clean face, where a film that grows is crowded and rough. Energies are electronic, with no zero-point energy unless they say so. The slab is Al32Ru32, with its lowest 32 atoms held, in a cell of 1.01 nm² by 22.5 Å, with a dipole correction. Its k-mesh is 2×2 shifted for structures and 3×3 for energies, which are extrapolated from a Gaussian smearing of 0.2 eV. Each energy had a search for lower electronic states. rev-vdW-DF2's also tested for a magnet, and the other methods have spin only where it found one. Wavenumbers are with the slab held still, so by the reduced mass the stretch of a bond to one of its atoms is too low, by up to about half where that atom is much the lighter. Reactants and products are each at their lowest found, and apart, from runs that aren't among those timed here. Atoms count as bonded within 1.22 times the sum of their covalent radii plus 0.1 Å, and hollows of different stacking aren't told apart.", "search": "The learned potential PET-MAD began 18 scans and 40 guesses with the bonds half made, and refined the lowest, which it also tried at 24 other places. Another learned potential climbed from 32 copies of the lowest tops. DFT tried 3 of the lowest paths, and a lower one may exist. Moves between sites and conformers are taken to be faster than the step. One calculator jumped between all these structures, which is the likely cause of any warning on its trajectory's energy.", "known_errors": ["Against 15 barriers of small molecules on Ru, Rh, Ir and NiAl, derived from measurements (three are those of functionals that match molecular beams, one of them RPBE), the mean absolute error was 0.41 eV (46% of the mean size) in rev-vdW-DF2, 0.50 (55%) in r²SCAN+rVV10, 0.35 (39%) in optB88-vdW and 0.16 (18%) in RPBE. On average rev-vdW-DF2 put the 7 from the gas 0.56 eV (77%) too low, the 5 splittings on the surface 0.29 eV (31%) too low and the 3 recombinations 0.28 eV (22%) too high. In rev-vdW-DF2, 29 differences between them of over 0.2 eV (0.87 on average) were 58% off, and 86% had the right sign. So rev-vdW-DF2 missed our pass mark (0.2 eV and 25%, with differences under 50% off and 85% right in sign). RPBE met it. Trends between faces are barely tested. No measured case had a halogen, a precursor or a large ligand, or was on Mo or a silicide.", "A random 162 steps were searched again on PET-MAD alone, about three times as hard and from another seed. In rev-vdW-DF2 its top was over 0.1 eV lower (about 14% of a typical barrier) in 24, and that much higher in 11. Only 10 of the lower ones were converged saddles that lead to the products, and those were at most 0.5 eV lower.", "As a test of the program alone, VASP made r²SCAN+rVV10 single points on the same structures for 1099 steps of smaller fragments without spin. Its barriers differed from our DFT code's by a mean 0.004 eV (0.6% of their mean size), and by at most 0.03."], "outcome": "The top is a saddle that was converged on DFT's forces, with a negative curvature along its mode. DFT relaxations from its two sides gave the structures before and after it. Those could stop at 0.05 eV/Å, so either may be a shelf and no true minimum.", "top_above_the_reactants_eV": {"rev-vdW-DF2": 0.32, "r²SCAN+rVV10": 0.44, "optB88-vdW": 0.33, "RPBE": 0.34, "range": "0.12 eV, 34% of their mean size (0.12 eV without RPBE)"}, "reaction_energy_eV": {"rev-vdW-DF2": -0.23, "r²SCAN+rVV10": -0.34, "optB88-vdW": -0.14, "RPBE": -0.17, "range": "0.20 eV, 91% of their mean size (0.20 eV without RPBE)", "signs": "agree"}, "rates": {"about": "By transition-state theory, at kT/h over the highest in free energy of the top and the two sides, with no tunnelling, diffusion or count of equivalent paths. Where two fragments meet, a constant is per site, and is to be multiplied by both coverages. The adsorbate's atoms vibrate harmonically on a rigid slab, with imaginary modes and those under 50 cm⁻¹ raised to that, which understates the entropy of what is loosely bound.", "°C": [200, 300, 400], "forward": {"rev-vdW-DF2_zero_point_change_to_the_top_eV": -0.13, "rev-vdW-DF2_prefactor_over_the_top_at_300_°C_per_s": "1.9e+13", "log10_rate_constant_per_s": {"rev-vdW-DF2": [11.1, 11.6, 11.9], "r²SCAN+rVV10": [9.8, 10.5, 11.0], "optB88-vdW": [11.0, 11.5, 11.8], "RPBE": [10.9, 11.4, 11.7], "range": [1.3, 1.1, 0.9], "range_without_RPBE": [1.3, 1.1, 0.9]}}, "backward": {"rev-vdW-DF2_zero_point_change_to_the_top_eV": 0.0, "rev-vdW-DF2_prefactor_over_the_top_at_300_°C_per_s": "1.9e+13", "log10_rate_constant_per_s": {"rev-vdW-DF2": [7.4, 8.4, 9.2], "r²SCAN+rVV10": [4.9, 6.4, 7.5], "optB88-vdW": [8.2, 9.1, 9.8], "RPBE": [7.7, 8.7, 9.4], "range": [3.3, 2.7, 2.3], "range_without_RPBE": [3.3, 2.7, 2.3]}}}, "in_rev-vdW-DF2": {"apart": {"CHCHC(CC)CC*": "C to 1 Al and 2 Ru; C to 2 Al and 1 Ru; C to 1 Al and 1 Ru (×2); C to 2 Al and 2 Ru; C to 1 Ru; C to 2 Ru", "CCHC(CC)CC*": "C to 1 Al and 2 Ru (×2); C to 2 Al and 1 Ru; C to 1 Al and 1 Ru (×2); C to 2 Al and 2 Ru; C to 1 Ru", "H*": "H to 2 Ru"}, "along_the_path": {"before": {"eV_against_the_top_on_the_structures_mesh": -0.12, "parting_C8–H9_Å": 1.2, "bonded": "C to 1 Al and 2 Ru (×3); C to 1 Al and 1 Ru; C to 1 Ru; C to 1 Al; H to 1 Ru"}, "top": {"eV_against_the_top_on_the_structures_mesh": 0.0, "parting_C8–H9_Å": 1.54, "bonded": "C to 1 Al and 2 Ru (×3); C to 1 Al and 1 Ru; C to 1 Ru; C to 1 Al; H to 1 Ru"}, "after": {"eV_against_the_top_on_the_structures_mesh": -0.57, "parting_C8–H9_Å": 2.85, "bonded": "C to 1 Al and 2 Ru (×3); C to 1 Al and 1 Ru; C to 1 Ru; C to 1 Al; H to 2 Ru"}}, "at_the_top": {"bonds_to_the_slab_Å": {"C1–Ru(s)": [1.9, 2.37], "C1–Al(s)": [2.18], "C2–Ru(s)": [2.15], "C2–Al(s)": [2.4], "C4–Ru(s)": [2.12], "C5–Ru(s)": [1.93, 2.12], "C5–Al(s)": [2.3], "C6–Al(s)": [2.46], "C8–Ru(s)": [2.0, 2.1], "C8–Al(s)": [2.16], "H9–Ru(s)": [1.67]}, "own_bonds_Å": {"C1–C2": 1.31, "C2–C3": 1.42, "C3–C4": 1.43, "C4–C5": 1.35, "C3–C6": 1.44, "C6–H7": 1.09, "C6–C8": 1.4}, "bader_charge_e": -2.36, "bader_charges_e": {"C1": -0.56, "C2": -0.36, "C3": 0.08, "C4": -0.23, "C5": -0.61, "C6": -0.09, "H7": 0.06, "C8": -0.62, "H9": -0.04}, "work_function_eV": {"clean": 4.91, "with_it": 4.97}, "d_band_centre_of_the_bonded_atoms_when_clean_eV": -0.83, "largest_move_of_a_slab_atom_Å": 0.3, "wavenumbers_cm-1": "715i 175 229 257 287 319 344 364 375 396 420 436 497 532 570 593 713 776 856 1078 1162 1243 1331 1451 1655 1845 3057", "structure_Å": "C1 0.00 0.00 1.39; C2 0.25 1.19 1.89; C3 -0.15 2.46 2.38; C4 -1.47 2.79 1.97; C5 -2.50 2.12 1.40; C6 0.95 3.39 2.33; H7 0.94 4.36 2.84; C8 1.94 2.99 1.42; H9 3.20 3.82 1.74; Al(s) -1.06 1.15 -0.12; Ru(s) -0.10 -1.28 -0.01; Ru(s) 1.64 1.27 0.25; Ru(s) -1.95 3.70 0.11; Ru(s) -3.61 1.24 0.10; Al(s) 0.60 3.80 -0.07; Ru(s) 3.27 3.65 0.08"}}, "run_times": ["a search for a fragment's poses with the learned potential PET-MAD (73 atoms): 512 s on 16 vCPUs (Intel Xeon).", "a search for a step's saddles with the learned potential PET-MAD (73 atoms): 605 s on 16 vCPUs (Intel Xeon).", "rev-vdW-DF2 search for a saddle and its ends in our DFT code, with the learned potential PET-MAD choosing the steps, 2 runs (73 atoms): 321 to 361 s each on 16 vCPUs (AMD EPYC, Intel Xeon).", "rev-vdW-DF2 relaxation of a slab in our DFT code (64 atoms): 22 s on 16 vCPUs (AMD EPYC).", "rev-vdW-DF2 single point on a slab in our DFT code, with a search for lower electronic states, 3 runs (64 to 73 atoms): 40 to 566 s each on 16 vCPUs (AMD EPYC, Intel Xeon).", "r²SCAN+rVV10 single point on a slab in our DFT code, with a search for lower electronic states, 2 runs (64 to 73 atoms): 60 to 95 s each on 16 vCPUs (AMD EPYC).", "optB88-vdW single point on a slab in our DFT code, with a search for lower electronic states, 2 runs (64 to 73 atoms): 30 to 61 s each on 16 vCPUs (AMD EPYC, Intel Xeon).", "RPBE single point on a slab in our DFT code, with a search for lower electronic states, 2 runs (64 to 73 atoms): 22 to 31 s each on 16 vCPUs (AMD EPYC, Intel Xeon).", "searches for saddles and their ends with a learned potential, and not DFT (73 atoms): 18 s on one shared H100.", "rev-vdW-DF2 force constants of an adsorbate by finite differences in our DFT code, 2 runs (73 atoms): 284 to 631 s each on 16 vCPUs (AMD EPYC, Intel Xeon)."]}